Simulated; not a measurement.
{"formula": "Hg2MoO4", "space_group": "C2/c", "property": "dielectric response", "method": {"name": "r²SCAN perturbation theory for the field, and r²SCAN+rVV10 finite displacements for the vibrations, at 0 K", "program": "dft", "known_error": "In our tests against measurements, in r²SCAN, electronic permittivities over 5, in transition metals' compounds, were typically 16% too high (12 crystals), and static ones under 20 in those compounds were 13% off (10, mostly measured at room temperature)."}, "notes": ["The indices and the reflectance, at normal incidence, hold well below the gap and above the vibrations, and the polarisability is by Clausius and Mossotti's relation. A single permittivity is a mean over directions, and the single index and the reflectance follow from the mean electronic permittivity. The principal indices are listed lowest first, and the birefringence is their spread.", "Tensors have x along a and y in the plane of a and b, and a Born tensor is that of the atom at its site's listed position, with a row for each direction of the field. An element's sites are numbered in the structure's order.", "The listed frequencies are harmonic, at Γ and transverse, with each degenerate set given once. Stability away from Γ wasn't calculated.", "The values leave out spin–orbit coupling.", "The remaining notes are on the crystal's structure and ground state.", "The gap in r²SCAN+rVV10 is typically 20 to 30% too narrow, by our tests."], "structure": {"cell": {"a": 8.694, "b": 11.555, "c": 4.885, "beta": 114.48}, "sites": [["Hg", "8f", 0.1403, 0.1075, 0.4822], ["Mo", "4e", 0, 0.6016, 0.25], ["O", "8f", 0.1345, 0.451, 0.1444], ["O", "8f", 0.1433, 0.305, 0.6983]], "relaxed_in": "r²SCAN+rVV10", "starting_structure": "a calculated one from the Materials Project"}, "values": {"static_permittivity": 16.9, "electronic_permittivity": 6.31, "ionic_permittivity": 10.6, "refractive_index": 2.51, "principal_refractive_indices": [2.252, 2.403, 2.842], "birefringence": 0.59, "reflectance_below_the_gap": 0.185, "electronic_polarisability_Å3_per_formula_unit": 17.0, "static_permittivity_tensor": [[17.3, 0, -1.2], [0, 12.6, 0], [-1.2, 0, 20.7]], "electronic_permittivity_tensor": [[6.31, 0, 0.97], [0, 5.07, 0], [0.97, 0, 7.54]], "born_charges_e": [{"site": "Hg", "mean": 1.94, "tensor": [[2.13, -0.28, 0.53], [-0.1, 1.58, 0.06], [0.92, -0.24, 2.1]]}, {"site": "Mo", "mean": 6.37, "tensor": [[6.47, 0, 0.71], [0, 4.95, 0], [-1.02, 0, 7.7]]}, {"site": "O1", "mean": -2.88, "tensor": [[-2.18, 0.43, -1.32], [0.23, -1.65, -0.78], [-1.25, -0.72, -4.8]]}, {"site": "O2", "mean": -2.25, "tensor": [[-3.19, 1.32, 0.44], [1.17, -2.4, -0.45], [0.84, -0.93, -1.15]]}], "infrared_active_frequencies_cm-1": [48, 56, 81, 82, 129, 173, 178, 199, 268, 289, 357, 364, 370, 415, 583, 691, 796, 870], "permittivity_that_each_adds": [0.74, 0.24, 1.49, 2.21, 1.43, 0.28, 0.07, 0.04, 0.86, 0.01, 0.07, 0.16, 0.37, 0.14, 1.69, 0.21, 0.47, 0.09], "other_optical_frequencies_cm-1": [47, 53, 55, 65, 68, 115, 167, 170, 188, 207, 210, 273, 294, 332, 360, 446, 479, 662, 686, 817, 891], "highest_polar_longitudinal_frequency_cm-1": 900}, "ground_state": {"method": "r²SCAN+rVV10", "program": "dft", "energy_above_hull_meV_per_atom": 0, "magnetic_order": "none"}, "notes_on_the_results": {"notes": ["Of the 10.6 that the ions add to the mean permittivity, 2.21 comes from the vibration at 82 cm⁻¹ (kinetic energy 35% Hg, 35% Mo and 30% O), 1.69 from that at 583 cm⁻¹ (83% O and 17% Mo) and 1.49 from that at 81 cm⁻¹ (38% Hg, 32% Mo and 30% O). The lowest vibration that adds 0.1 or more is at 48 cm⁻¹ (92% Hg), and adds 0.74. The polar vibrations' mean frequency, weighted by what each adds and taken over inverse squares, is 99 cm⁻¹.", "The lowest optical vibration's kinetic energy is 93% Hg, and the highest one's 92% O.", "The structure's symmetry forbids piezoelectricity."]}, "run_times": {"this_property": ["r²SCAN+rVV10 finite-difference Γ-point phonons with their ground state (14 atoms, 72 k-points): 95 s on 16 vCPUs (AMD EPYC).", "r²SCAN DFPT permittivity and Born charges with their ground state (14 atoms, 72 k-points, further k-points of its own for the field's response): 43 s on 16 vCPUs (AMD EPYC).", "Together these used 37 vCPU-minutes."]}}